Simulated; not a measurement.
{"formula": "CaAc2ZrO6", "space_group": "P2_1/c", "property": "refractive index and optical absorption", "method": {"name": "r²SCAN by independent particles, moved to HSE06's gap, without excitons, local fields, phonons or spin–orbit coupling", "program": "dft", "known_error": "In our tests on 54 crystals with direct gaps over 1.2 eV, it missed the refractive index measured below the gap by 3% on average, while Abbe numbers were about a quarter too high, and absorption near the edge was often only half the measured."}, "notes": ["The onsets share the error of HSE06's gap. In our tests on 19 crystals other than halides to which it gave over 6 eV, HSE06 missed the measured gap, mostly an edge of absorption, by 0.65 eV on average, and was usually too narrow.", "Coordinates of k are in the reciprocal axes of the conventional cell.", "The remaining notes are on the crystal's structure and ground state.", "The gap in r²SCAN is typically 20 to 30% too narrow, by our tests."], "structure": {"cell": {"a": 5.931, "b": 6.092, "c": 10.335, "beta": 125}, "sites": [["Ca", "2a", 0, 0, 0], ["Ac", "4e", 0.2362, 0.0473, 0.7484], ["Zr", "2d", 0.5, 0, 0.5], ["O", "4e", 0.1618, 0.1894, 0.4479], ["O", "4e", 0.2523, 0.7155, 0.4398], ["O", "4e", 0.3687, 0.042, 0.2636]], "relaxed_in": "r²SCAN", "starting_structure": "a calculated one from the Alexandria database"}, "values": {"refractive_index_at_long_wavelengths": 1.98, "electronic_permittivity": 3.94, "refractive_index_at_589_nm": 2.02, "refractive_index_at_589_nm_by_polarisation": {"at 24° from c": 2.0, "along b": 2.02, "at 11° from a": 2.03}, "birefringence_at_long_wavelengths": 0.028, "birefringence_at_589_nm": 0.03, "abbe_number": 45, "onset_of_direct_absorption_at_1_per_μm_eV": 6.27, "onset_above_band_gap_eV": 0.19, "onset_of_direct_absorption_at_10_per_μm_eV": 6.5, "direct_absorption_at_589_nm_per_μm": 0, "efficiency_of_an_ideal_solar_cell_0.5_μm_thick_by_direct_absorption_percent": 0.0}, "ground_state": {"method": "r²SCAN", "program": "dft", "energy_above_hull_meV_per_atom": 0, "magnetic_order": "none"}, "notes_on_the_results": {"notes": ["Every transition is moved up by 1.09 eV, which makes the least direct gap 6.16 eV, as in HSE06. The band gap in HSE06 is 6.07 eV, and without phonons nothing is absorbed between the two.", "The transition across r²SCAN's least direct gap, at a point near k = (0.2, 0, −0.2), is weak: its Kane energy 2|p|²/m is 0.03 eV, as a mean over polarisations. The first transition at that point whose mean Kane energy is 1 eV or more lies 0.72 eV higher.", "Some polarisation reaches 1 per μm at 6.23 eV, and at 6.36 eV all of them do, a spread of 0.13 eV. The first polarisation lies along b and the last at 3° from a, 90° apart.", "Up to 13 eV, the mean ε₂, smoothed by 0.1 eV, has peaks of 6.3 at 8.9 eV and 4.6 at 12.3 eV."]}, "run_times": {"this_property": ["HSE06 single point with band energies (20 atoms, 24 k-points, bands at 7 k-points): 28 s on 32 vCPUs (Intel Xeon).", "r²SCAN single point with independent-particle optics, 2 runs (20 atoms, 60 k-points): 38 s (1 k-point for the optics, 108 empty bands) and 21 min (132 empty bands, k·p interpolation between the k-points) on 4 vCPUs (Intel Xeon).", "Together these used 1.7 vCPU-hours."]}}